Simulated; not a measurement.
{"fragment": "Ta(NH2)Cp2", "formula": "TaC10H12N", "abbreviations": {"Cp": "cyclopentadienyl, C5H5"}, "face": "ε-TaN(10-11)", "about": "Part of a network of reactions for the thermal atomic layer deposition of TaN on itself. The slab was cut from the crystal at rev-vdW-DF2's lattice (a = 5.210, c = 2.913 Å), and is 9.2 Å thick, with its lowest 58% of atoms held and N outermost. In rev-vdW-DF2 it had the lowest surface energy of 12 endings with the film's own formula, of 4 low-index faces that aren't polar, each in its smallest cell. In rev-vdW-DF2's tests of this slab with Cl, CO and an adatom, a finer k-mesh than the energies' moved an energy of adsorption by up to 0.02 eV (0.7%), a wider cell (where the site was the same) by 0.006 eV (0.3%), and more held layers by 0.03 eV (1.1%), where the percentages are of those energies' mean size. Vibrations are taken on a rigid slab, so by the reduced mass the stretch of a bond to one of its N, other than H's, can be a quarter or more too low. The film is taken to be this form of the crystal, though it may grow in another, or be amorphous.", "method": "Plane-wave PAW DFT. rev-vdW-DF2 made the structures and vibrations, from starts that learned potentials proposed, and r²SCAN+rVV10, optB88-vdW and RPBE are single points on those structures. optB88-vdW is close kin to rev-vdW-DF2, so their agreement shows little, and RPBE has no dispersion, so it binds large fragments too weakly. A star marks what is adsorbed. Each fragment is alone in its cell on a clean face, where a film that grows is crowded and rough. Energies are electronic, with no zero-point energy unless they say so. The slab is Ta84N84, with its lowest 98 atoms held, in a cell of 1.96 nm² by 27.5 Å, with a dipole correction. Its k-mesh is 2×2 shifted for structures and 2×2 shifted for energies, which are extrapolated from a Gaussian smearing of 0.2 eV. Each energy had a search for lower electronic states. rev-vdW-DF2's also tested for a magnet, and the other methods have spin only where it found one. Free molecules and solids were relaxed in rev-vdW-DF2 too, in cells and meshes of their own, and each method has one cutoff for them and the slab. Atoms count as bonded within 1.22 times the sum of their covalent radii plus 0.1 Å, and hollows of different stacking aren't told apart. Wavenumbers are with the slab held still, so by the reduced mass the stretch of a bond to one of its atoms is too low, by up to about half where that atom is much the lighter.", "search": "The learned potential PET-MAD relaxed 112 starts, which were made by docking it at random sites. It then tried 96 changes to the lowest. Another learned potential relaxed 144 more starts. DFT relaxed 3 of the proposed structures.", "known_errors": ["Against 9 binding energies of H, O and small molecules on Ru, Rh and Ir, derived from measurements, the mean absolute error was 0.33 eV (29% of the mean size) in rev-vdW-DF2, 0.49 (43%) in r²SCAN+rVV10, 0.33 (29%) in optB88-vdW and 0.29 (25%) in RPBE. In rev-vdW-DF2, all of them were too strong. RPBE's error is mostly that of NH₃ and two alkanes, which it binds too weakly or not at all. In rev-vdW-DF2, 7 differences between them of over 0.2 eV (0.61 on average) were 25% off, and 100% had the right sign. So rev-vdW-DF2 missed our pass mark (0.2 eV and 25%, with differences under 50% off and 85% right in sign). Trends between faces are barely tested. No measured case had a halogen, a precursor or a large ligand, or was on Mo or a compound.", "In all 26 whole reactions that were checked against tabulated enthalpies (of metal halides, carbonyls and RuO₄), all four methods put the way from the gaseous precursor to the film too far uphill, by a mean 1.6 to 1.9 eV a molecule (47% to 57% of the mean size). Their spread doesn't show this error, and how it's shared among the steps is unknown.", "A random 75 early fragments were searched again, about three times as hard and from another seed. In rev-vdW-DF2 that found a state over 0.1 eV lower (3% of a mean formation energy) in 6 of them, by at most 0.8 eV. The larger ones among them had had about 50 to 65 starts on PET-MAD, where later ones have 112."], "first_starts_that_became_something_else_on_PET-MAD": {"TaH(cyclo[CCHCHCHCH])(NH2)(Cp)*": 6, "Ta(NH2)(Cp)* + (Cp)*": 2, "Ta(cyclo[CCHCHCHCH])(NH2)(Cp)* + H*": 2, "TaH(cyclo[CHCHCHCHCHNH2])(cyclo[CCHCHCHCH])*": 1}, "formation_energy_eV": {"reaction": "Ta(solid) + 10 CH4(g) + NH3(g) → Ta(NH2)Cp2* + 15.5 H2(g)", "rev-vdW-DF2": 7.06, "r²SCAN+rVV10": 8.07, "optB88-vdW": 6.84, "RPBE": 10.85, "range": "4.01 eV, 49% of their mean size (1.23 eV without RPBE)", "signs": "agree"}, "in_rev-vdW-DF2": {"bonded": "Ta to 1 N and 3 Ta; C to 1 Ta (×2); H to 1 Ta (×2); C to 2 Ta; N to 1 Ta", "bonds_to_the_slab_Å": {"Ta1–N(s)": [2.1], "Ta1–Ta(s)": [2.88, 3.14, 3.6], "C2–Ta(s)": [2.55], "H3–Ta(s)": [2.11], "C14–Ta(s)": [2.36], "C16–Ta(s)": [2.36, 2.58], "H17–Ta(s)": [2.17], "N22–Ta(s)": [2.17]}, "own_bonds_Å": {"Ta1–C2": 2.43, "Ta1–C4": 2.47, "C2–C4": 1.44, "Ta1–C6": 2.47, "C4–C6": 1.41, "Ta1–C8": 2.45, "C6–C8": 1.42, "Ta1–C10": 2.44, "C2–C10": 1.44, "C8–C10": 1.42, "C12–C14": 1.41, "C14–C16": 1.5, "C16–H17": 1.15, "Ta1–C18": 2.32, "C16–C18": 1.55, "Ta1–C20": 2.41, "C12–C20": 1.4, "C18–C20": 1.49, "Ta1–N22": 2.23}, "bader_charge_e": -0.57, "bader_charges_e": {"Ta1": 1.62, "C2": -0.32, "C4": -0.12, "C6": -0.12, "C8": -0.13, "C10": -0.16, "C12": -0.03, "C14": -0.24, "C16": -0.38, "C18": -0.23, "C20": -0.22, "N22": -1.26}, "work_function_eV": {"clean": 4.27, "with_it": 3.6}, "d_band_centre_of_the_bonded_atoms_when_clean_eV": 0.88, "largest_move_of_a_slab_atom_Å": 0.2, "wavenumbers_cm-1": "69 77 98 116 139 155 164 190 213 227 248 261 288 295 295 311 384 469 530 554 579 584 604 616 684 726 752 766 778 785 799 806 815 827 854 861 881 891 903 910 965 977 1034 1038 1041 1058 1082 1086 1091 1144 1210 1217 1275 1317 1362 1377 1405 1413 1417 1500 2504 2668 3016 3022 3079 3096 3125 3136 3145 3156 3363 3441", "poses_and_their_eV_above_it_on_the_structures_mesh": [["Ta to 1 N and 3 Ta; C to 1 Ta (×2); H to 1 Ta (×2); C to 2 Ta; N to 1 Ta", 0.0], ["Ta to 2 N and 4 Ta; C to 3 Ta; H to 1 Ta; C to 1 Ta (×2); C to 2 Ta; N to 1 Ta", 0.35], ["Ta to 2 N and 4 Ta; C to 1 Ta (×3); N to 1 Ta", 0.62]], "structure_Å": "Ta1 0.00 0.00 1.54; C2 -2.27 0.80 1.92; H3 -3.22 1.17 1.45; C4 -1.42 1.64 2.72; H5 -1.27 2.71 2.55; C6 -0.83 0.84 3.71; H7 -0.11 1.18 4.44; C8 -1.29 -0.50 3.56; H9 -1.00 -1.35 4.17; C10 -2.20 -0.53 2.47; H11 -2.79 -1.38 2.12; C12 3.22 -0.29 2.50; H13 3.67 -1.19 2.91; C14 3.85 0.55 1.56; H15 4.94 0.63 1.51; C16 2.96 1.71 1.25; H17 3.50 2.67 1.56; C18 1.69 1.47 2.11; H19 1.32 2.36 2.64; C20 1.98 0.24 2.89; H21 1.56 -0.04 3.85; N22 0.48 -2.18 1.63; H23 -0.28 -2.82 1.88; H24 1.27 -2.38 2.24; Ta(s) 0.12 0.56 -1.29; Ta(s) -2.54 1.52 -0.51; Ta(s) 1.00 -2.20 -0.48; N(s) 1.47 -0.27 0.06; Ta(s) 3.35 0.07 -0.70; Ta(s) 3.10 3.31 -0.48"}, "run_times": ["a search for a fragment's poses with the learned potential PET-MAD (192 atoms): 2,081 s on 16 vCPUs (AMD EPYC).", "relaxations with a learned potential, and not DFT (192 atoms): 53 s on one shared H100.", "rev-vdW-DF2 relaxation of a slab, 4 runs (168 to 192 atoms): 202 to 3,831 s each on 16 vCPUs (AMD EPYC, Intel Xeon).", "a run of the DFT code that needed more memory, 2 runs (168 to 192 atoms): 312 to 415 s each on 16 vCPUs (AMD EPYC).", "rev-vdW-DF2 single point on a slab, with a search for lower electronic states, 2 runs (168 to 192 atoms): 890 to 1,092 s each on 32 vCPUs (AMD EPYC, Intel Xeon).", "r²SCAN+rVV10 single point on a slab, with a search for lower electronic states, 2 runs (168 to 192 atoms): 1,000 to 2,013 s each on 16 vCPUs (Intel Xeon).", "optB88-vdW single point on a slab, with a search for lower electronic states, 2 runs (168 to 192 atoms): 393 to 496 s each on 16 vCPUs (AMD EPYC, Intel Xeon).", "RPBE single point on a slab, with a search for lower electronic states, 2 runs (168 to 192 atoms): 370 to 431 s each on 16 vCPUs (Intel Xeon).", "rev-vdW-DF2 single point on a slab, with a search for lower electronic states (168 atoms): 192 s on 16 vCPUs (AMD EPYC).", "rev-vdW-DF2 force constants of an adsorbate by finite differences in the DFT code, 4 runs (192 atoms): 3,377 to 5,690 s each on 16 vCPUs (AMD EPYC, Intel Xeon)."]}